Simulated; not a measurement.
{"formula": "Cu(H2PO2)2", "space_group": "Pbca", "property": "band gap", "method": {"name": "HSE06, without phonons or spin–orbit coupling", "program": "dft", "known_error": "In our tests on nine magnetic oxides of copper, HSE06's gap was always wider than the measured one, by 1.4 eV on average."}, "notes": ["Excitations within a partly filled d shell can absorb light far below this gap.", "Coordinates of k are in the reciprocal axes of the conventional cell.", "The remaining notes are on the crystal's structure and ground state.", "r²SCAN binds monovalent Cu in oxides too weakly against divalent Cu and the metal, by about 0.1 eV for each Cu atom in our test against measurement. So it makes Cu₂O unstable against CuO and Cu, though the real one is stable.", "r²SCAN+rVV10 can choose the wrong magnetic order, or give one to a crystal that really has none."], "caution": "The crystal's structure or ground state is in some doubt; see the notes after the results.", "values": {"band_gap_eV": 4.27, "gap_type": "indirect", "valence_top_at": "zone-boundary point k = (0.5, 0.5, 0.5)", "conduction_bottom_at": "zone-boundary point k = (0, 0, 0.5)", "least_direct_gap_eV": 4.31, "least_direct_gap_at": "zone-boundary point k = (0, 0, 0.5)", "sizes_of_the_largest_moments_within_atomic_spheres_μB": {"Cu": 0.79}}, "structure": {"cell": {"a": 5.242, "b": 6.187, "c": 13.933}, "sites": [["Cu", "4a", 0, 0, 0], ["H", "8c", 0.0135, 0.2224, 0.2828], ["H", "8c", 0.0858, 0.0898, 0.6481], ["P", "8c", 0.0433, 0.1052, 0.3685], ["O", "8c", 0.0988, 0.7149, 0.0493], ["O", "8c", 0.1725, 0.5631, 0.3799]], "relaxed_in": "r²SCAN+rVV10", "starting_structure": "a measured one from the Crystallography Open Database"}, "ground_state": {"method": "r²SCAN+rVV10", "program": "dft", "energy_above_hull_meV_per_atom": 176, "band_gap_eV": 1.89, "magnetic_order": "antiferromagnetic", "kind_of_order_is_decided_in_this_method": false}, "notes_on_the_results": {"notes": ["The remaining notes are on the crystal's structure and ground state.", "Its volume ends 5% smaller than in the measured structure from which it began. The calculation leaves out thermal and zero-point expansion.", "The magnetic order is undecided, since the lowest states are too close to rank with confidence.", "The gap depends on the order: in r²SCAN+rVV10 and on the same k-points, another state, with a net moment of 1.0 μB per formula unit, has a gap that is 0.11 eV narrower."]}, "run_times": {"this_property": ["HSE06 single point with band energies (44 atoms, 18 k-points, bands at 9 k-points, spin-polarised): 1.8 min on 16 vCPUs (AMD EPYC)."]}}